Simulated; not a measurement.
{"formula": "AgFe(SO4)2", "space_group": "C2/m", "property": "surface energy and band edges", "of": {"face": "(1 1 0)", "termination": "O, with S at 1.49 Å and O at 1.82 Å beneath it as cut"}, "method": {"name": "r²SCAN+U (U = 2.5 eV on Fe) on a slab, with HSE06 for the band edges that are marked so", "program": "dft", "known_error": "Magnets with a gap are untested, and on ten faces of other crystals ionisation energies were on average 0.8 eV too low in r²SCAN and 0.4 eV off in HSE06, and up to 1.7 and 1.1 too low. No slab in those tests had a U."}, "notes": ["The slab was started in the crystal's magnetic order, and no other was tried at the face.", "The band edges are the crystal's own, and leave out the face's states in the gap.", "The moments are sizes, for each element's outermost atoms, however deep those lie. Each is within a sphere whose radius is about 0.4 of its atom's shortest bond, so a change in that bond at the face changes the value by that alone.", "The cut isn't flat, but goes round some atoms.", "The cut breaks 5.7 Ag–O (2.62 Å) and 5.7 Fe–O (2.03 Å) bonds per nm², for the two new faces together.", "With a U, the d or f electrons at a face may have several states, and no other was sought.", "The slab is bare and stoichiometric. A learned potential (PET-OMat) chose its cut and starting positions, from which r²SCAN+U relaxed it, with its middle held. A reconstruction may have been missed.", "The remaining notes are on the crystal's structure and ground state.", "In our tests on oxides, the gap in r²SCAN with a U missed measured ones by 0.5 eV on average, and was about as often too wide as too narrow.", "r²SCAN+U can choose the wrong magnetic order, or give one to a crystal that really has none."], "structure": {"cell": {"a": 8.086, "b": 5.21, "c": 7.273, "beta": 90.46}, "sites": [["Ag", "2a", 0, 0, 0], ["Fe", "2c", 0, 0, 0.5], ["S", "4i", 0.3564, 0, 0.7182], ["O", "4i", 0.2369, 0, 0.563], ["O", "4i", 0.2809, 0, 0.8975], ["O", "8j", 0.0358, 0.2681, 0.302]], "relaxed_in": "r²SCAN+U (U = 2.5 eV on Fe)", "starting_structure": "a calculated one from the Materials Project", "slab": {"atoms": 72, "thickness_A": 26.3, "surface_cell": {"a": 4.81, "b": 7.27, "gamma": 90.4}}}, "values": {"surface_energy_J_per_m2": 0.61, "ionisation_energy_eV": 8.85, "electron_affinity_eV": 7.46, "ionisation_energy_hse06_eV": 9.94, "electron_affinity_hse06_eV": 7.36, "gap_at_face_eV": 0.98, "filled_surface_states_above_valence_top_eV": 0.41, "tensile_surface_stress_averaged_over_directions_N_per_m": 0.3, "outer_atoms_move_out_from_slab_middle_A": {"O": -0.08}, "moment_within_spheres_of_topmost_atoms_μB": {"Fe": 3.87}, "their_moment_within_spheres_in_the_crystal_μB": {"Fe": 4.03}}, "ground_state": {"method": "r²SCAN+U", "program": "dft", "energy_above_hull_meV_per_atom": 1, "magnetic_order": "antiferromagnetic"}, "run_times": {"this_property": ["The learned potential PET-OMat, first guess at the structure, which DFT may not use (24 atoms): 11 s on 4 vCPUs (AMD EPYC).", "The learned potential PET-OMat, screening and relaxations of candidate slabs, 4 runs: from 4.8 min (at most 96 atoms, 1 face) to 14 min (at most 200 atoms, 3 faces) on 16 vCPUs (AMD EPYC), summing to 38 min.", "r²SCAN+U relaxation in a fixed cell, 6 runs (spin-polarised, cell with vacuum): from 2.1 min (48 atoms, 12 k-points, 8 steps) to 3.8 min (96 atoms, 4 k-points, 10 steps) on 16 vCPUs (AMD EPYC), summing to 18 min.", "r²SCAN+U single point, 12 runs (spin-polarised): from 9 s (24 atoms, 36 k-points) to 2.3 min (144 atoms, 9 k-points, cell with vacuum) on 16 vCPUs (AMD EPYC), summing to 12 min.", "r²SCAN+U single point with band energies, 4 runs (spin-polarised): from 6 s (24 atoms, 30 k-points, bands at 1 k-point) to 6.8 min (144 atoms, 4 k-points, bands at 14 k-points, cell with vacuum) on 16 vCPUs (AMD EPYC), summing to 15 min.", "HSE06 single point with band energies (24 atoms, 30 k-points, bands at 4 k-points, spin-polarised): 43 s on 16 vCPUs (AMD EPYC).", "HSE06 single point, 3 runs (spin-polarised, cell with vacuum): from 3.5 min (96 atoms, 2 k-points) to 5.5 min (96 atoms, 4 k-points) on 16 vCPUs (AMD EPYC), summing to 13 min.", "Together these used 26 vCPU-hours.", "These runs were for 3 cuts of its faces together."]}}